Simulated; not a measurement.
{"formula": "Tl2CdSiSe4", "space_group": "I-42m", "property": "refractive index and optical absorption", "method": {"name": "r²SCAN+rVV10 by independent particles, moved to HSE06's gap, without excitons, local fields, phonons or spin–orbit coupling", "program": "dft", "known_error": "In our tests on 54 crystals with direct gaps over 1.2 eV, it missed the refractive index measured below the gap by 3% on average, while Abbe numbers were about a quarter too high, and absorption near the edge was often only half the measured."}, "notes": ["If p, d or f levels of Tl form a band edge, spin–orbit coupling mixes them, which can brighten a weak or forbidden transition, though not one that parity forbids, and can shrink the spread between polarisations.", "The onsets share the error of HSE06's gap. In our tests on 56 compounds of Tl, Pb or Bi, HSE06 without spin–orbit coupling missed the measured gap by 0.5 eV on average, and was usually too wide.", "Coordinates of k are in the reciprocal axes of the conventional cell.", "The remaining notes are on the crystal's structure and ground state.", "Without spin–orbit coupling, a narrow gap in r²SCAN+rVV10 of a compound of Sb, Te, Hg or Tl can be too wide as well as too narrow.", "With spin–orbit coupling a gap in r²SCAN+rVV10 is usually too narrow, so it needn't be nearer the real one than the gap without."], "caution": "Some of these results are doubtful; see the notes after them.", "structure": {"cell": {"a": 7.991, "c": 6.676}, "sites": [["Tl", "4c", 0, 0.5, 0], ["Cd", "2a", 0, 0, 0], ["Si", "2b", 0, 0, 0.5], ["Se", "8i", 0.1622, 0.1622, 0.2918]], "relaxed_in": "r²SCAN+rVV10", "starting_structure": "a calculated one, made by putting other elements into a structure from the Materials Project or the Crystallography Open Database and relaxing it with the learned potential PET-OMat"}, "values": {"refractive_index_at_long_wavelengths": 2.85, "electronic_permittivity": 8.11, "refractive_index_at_589_nm": 3.33, "refractive_index_at_589_nm_by_polarisation": {"across c": 3.35, "along c": 3.28}, "birefringence_at_long_wavelengths": 0.089, "birefringence_at_589_nm": 0.07, "abbe_number": null, "onset_of_direct_absorption_at_1_per_μm_eV": 2.07, "onset_above_band_gap_eV": 0.81, "onset_of_direct_absorption_at_10_per_μm_eV": 2.59, "direct_absorption_at_589_nm_per_μm": 1.7, "efficiency_of_an_ideal_solar_cell_0.5_μm_thick_by_direct_absorption_percent": 12.8}, "ground_state": {"method": "r²SCAN+rVV10", "program": "dft", "energy_above_hull_meV_per_atom": 0, "magnetic_order": "none"}, "notes_on_the_results": {"notes": ["Every transition is moved up by 0.20 eV, which makes the least direct gap 1.26 eV, as in HSE06. That is also its band gap.", "The transition across r²SCAN+rVV10's least direct gap, at the zone-boundary point k = (1, 0, 0), is forbidden or nearly so: its Kane energy 2|p|²/m is under 0.01 eV. The first transition at that point whose mean Kane energy is 1 eV or more lies 0.82 eV higher.", "Direct absorption that is under 1 per μm, but can still matter in a thick piece, begins at the least direct gap of 1.26 eV.", "Some polarisation reaches 1 per μm at 2.04 eV, and at 2.31 eV all of them do, a spread of 0.26 eV. By axis, it is first reached at 2.04 eV across c and 2.31 eV along c.", "Up to 8 eV, the mean ε₂, smoothed by 0.1 eV, has a peak of 13 at 4.9 eV.", "Light of 589 nm lies above the direct gap, so the index there is the real part of a complex one, which we haven't tested and which can change fast with the wavelength. The mean index rises by 0.3364 from 656 to 486 nm, for an Abbe number of 6.9, which doesn't count, since the crystal absorbs at or near those wavelengths.", "Sunlight (AM1.5G) offers 37.2 mA/cm² above the band gap of 1.26 eV, of which a film 500 nm thick on a mirror, with no reflection at its front, absorbs 14.8. With only the radiative loss of a perfect absorber with that gap, a film's efficiency would be 12.8%.", "Spin–orbit coupling, which is left out, narrows the least direct gap by 0.22 eV, and may move the onsets by as much. The absorption at 589 nm could then be much stronger."]}, "run_times": {"this_property": ["HSE06 single point with band energies (8 atoms, 4×4×4 k-mesh, bands at 2 k-points): 38 s on 16 vCPUs (Intel Xeon).", "r²SCAN+rVV10 single point with independent-particle optics (8 atoms, 5×5×5 k-mesh, 96 bands, k·p interpolation between the k-points): 84 s on 4 vCPUs (Intel Xeon).", "r²SCAN+rVV10 single point with independent-particle optics (8 atoms, 5×5×5 k-mesh, 1 k-point for the optics, 13 empty bands): 42 s on 4 vCPUs (Intel Xeon).", "Together these used 19 vCPU-minutes."]}}